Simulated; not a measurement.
{"formula": "La4Co4Ga", "space_group": "C2/m", "property": "magnetic moments under pressure", "method": {"name": "r²SCAN, from cells of slightly less and more volume with the shape and atoms relaxed, at 0 K", "program": "dft", "known_error": "In our tests of r²SCAN on three strongly magnetic metals, the net moment's fall with pressure was within 12% of the measured one in two of them, but three times too small in YFe₂, and in 29 crystals whose d ln m/d ln V was 1 or more, another meta-GGA found no magnetic order in half, and typically differed by a factor of two in the rest."}, "notes": ["The remaining notes are on the crystal's structure and ground state.", "r²SCAN puts the magnetic metals Cr, Fe and Co too low in energy beside many of their compounds, so one that has been made can seem unstable, most of all where that element is among its competing phases.", "r²SCAN can give a metal moments that are too large, or that the real one lacks, and can choose the wrong order."], "values": {"log_moment_slope_with_log_volume": 1.56, "hydrostatic_bulk_modulus_GPa": 49.3}, "structure": {"cell": {"a": 10.799, "b": 4.332, "c": 9.019, "beta": 109.19}, "sites": [["La", "4i", 0.1187, 0, 0.3799], ["La", "4i", 0.2244, 0, 0.8351], ["Co", "4i", 0.441, 0, 0.3664], ["Co", "4i", 0.4741, 0, 0.1242], ["Ga", "2a", 0, 0, 0]], "relaxed_in": "r²SCAN", "starting_structure": "a guess, made by putting other elements into another crystal's structure, and relaxing or resizing it with learned potentials"}, "ground_state": {"method": "r²SCAN", "program": "dft", "energy_above_hull_meV_per_atom": 87, "magnetic_order": "antiferromagnetic"}, "notes_on_the_results": {"notes": ["With 2% less and more volume (steps of 0.02 in ln V), and the shape and atoms relaxed, in the same magnetic order, the pressure changes by +1.01 and −0.96 GPa, which is a bulk modulus of 49.3 GPa. Each 1% of volume changes a by 0.81%, b by 0.13% and c by 0.01%, and the angles too.", "The integral of the spin density's size, which is 0.96 μB per atom, changes by −3.25% when squeezed and by +2.98% when stretched, so d ln m/d ln V is 1.56."]}, "run_times": {"this_property": ["r²SCAN relaxation in a fixed cell, 9 runs (18 atoms, 240 k-points, spin-polarised): from 64 s (3 steps) to 2.3 min (5 steps) on 16 vCPUs, summing to 15 min."]}}